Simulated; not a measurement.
{"formula": "TiBe2", "space_group": "Fd-3m", "property": "a calculation that gave no result", "of": {"calculation": "magnetocrystalline anisotropy", "settings": {"functional": "r2SCAN", "self-consistent": false}}, "method": {"name": "magnetocrystalline anisotropy, for the crystal as relaxed in r²SCAN", "program": "dft"}, "notes": ["The remaining notes are on the crystal's structure and ground state.", "r²SCAN can give a metal moments that are too large, or that the real one lacks, and can choose the wrong order."], "structure": {"origin_choice": 2, "cell": {"a": 6.432}, "sites": [["Ti", "8a", 0.125, 0.125, 0.125], ["Be", "16d", 0.5, 0.5, 0.5]], "relaxed_in": "r²SCAN", "starting_structure": "a calculated one from the Materials Project"}, "ground_state": {"method": "r²SCAN", "program": "dft", "energy_above_hull_meV_per_atom": 0, "magnetic_order": "ferromagnetic"}, "notes_on_the_results": {"notes": ["No orbital moments are given, since the spins' response to spin–orbit coupling could not be solved. By its cubic symmetry the crystal has no anisotropy of second order."]}, "run_times": {"this_calculation": ["r²SCAN single point with force-theorem magnetic anisotropy, stopped by an error (6 atoms, 8×8×8 k-mesh, spin-polarised): 8 s on 16 vCPUs (AMD EPYC)."]}}